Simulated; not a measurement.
{"formula": "C15H15I2NO4S2", "space_group": "P-1", "property": "Bader charges", "method": {"name": "r²SCAN+rVV10, with Bader's analysis of the density", "program": "our DFT code", "known_error": "In our tests on over 100 crystals, our DFT code's and VASP's mean charges of an element differed by 0.01 e in the median, and by about 0.3 e at most, in perchlorates, where our DFT code's match a calculation with all the electrons."}, "notes": ["Sites are numbered by element in the order of the structure's list, and are given only where an element's atoms differ by 0.05 e or more.", "A Bader charge is not an oxidation state: in a salt it's usually smaller, and in an alloy it also counts how the atoms share the space.", "Our own script averages the atoms' charges, and gives any maximum of the density on a bond between two like atoms of a non-metal or metalloid to those atoms.", "The values leave out spin–orbit coupling.", "The remaining notes are on the crystal's structure and ground state.", "In a crystal of molecules, the gap in r²SCAN+rVV10 was typically 35 to 45% narrower than by G₀W₀ in our tests."], "values": {"mean_charges_e": {"C": 0.26, "H": 0.05, "O": -1.15, "N": -1.08, "S": 0.28, "I": 0.2}, "charges_of_unlike_sites_e": {"C1": 0.44, "C2": 0.44, "C3": 0.33, "C4": 0.44, "C5": 0.37, "C6": -0.43, "C7": 0.45, "C8": 0.6, "C9": 0.55, "C10": 0.56, "C11": 0.39, "C12": -0.19, "C13": 0.61, "C14": -0.18, "C15": -0.43, "H1": 0.05, "H2": 0.05, "H3": 0.04, "H4": 0.07, "H5": 0.08, "H6": 0.09, "H7": 0.02, "H8": 0.06, "H9": 0.04, "H10": 0.0, "H11": 0.06, "H12": 0.07, "H13": 0.03, "H14": 0.05, "H15": 0.02}, "mean_basin_volumes_Å3": {"C": 8.4, "H": 6.3, "O": 14.4, "N": 10.2, "S": 25.4, "I": 44.9}}, "structure": {"cell": {"a": 7.692, "b": 10.322, "c": 11.608, "alpha": 84.09, "beta": 73.23, "gamma": 78.38}, "sites": [["C", "2i", 0.0016, 0.2029, 0.4601], ["C", "2i", 0.0446, 0.3048, 0.5269], ["C", "2i", 0.1371, 0.4931, 0.7348], ["C", "2i", 0.1888, 0.2545, 0.1235], ["C", "2i", 0.2928, 0.5826, 0.8539], ["C", "2i", 0.3116, 0.7159, 0.103], ["C", "2i", 0.3182, 0.1272, 0.0843], ["C", "2i", 0.3193, 0.1301, 0.3989], ["C", "2i", 0.3459, 0.2615, 0.4076], ["C", "2i", 0.3715, 0.3558, 0.958], ["C", "2i", 0.3903, 0.6047, 0.6339], ["C", "2i", 0.4188, 0.4574, 0.8763], ["C", "2i", 0.4757, 0.7439, 0.0303], ["C", "2i", 0.4735, 0.7231, 0.6335], ["C", "2i", 0.4827, 0.0475, 0.3521], ["H", "2i", 0.0267, 0.7536, 0.6242], ["H", "2i", 0.0741, 0.2607, 0.6107], ["H", "2i", 0.0264, 0.4883, 0.8179], ["H", "2i", 0.0704, 0.6121, 0.4525], ["H", "2i", 0.046, 0.2398, 0.1558], ["H", "2i", 0.1167, 0.8388, 0.4847], ["H", "2i", 0.0767, 0.5164, 0.659], ["H", "2i", 0.1666, 0.5892, 0.9284], ["H", "2i", 0.2257, 0.2958, 0.1948], ["H", "2i", 0.2246, 0.3942, 0.7226], ["H", "2i", 0.2869, 0.0875, 0.0103], ["H", "2i", 0.3109, 0.0533, 0.1588], ["H", "2i", 0.3344, 0.6104, 0.556], ["H", "2i", 0.3554, 0.6679, 0.8561], ["H", "2i", 0.4997, 0.5156, 0.6233], ["O", "2i", 0.1527, 0.0924, 0.4332], ["O", "2i", 0.2019, 0.3596, 0.4541], ["O", "2i", 0.1957, 0.3508, 0.024], ["O", "2i", 0.4932, 0.8521, 0.9547], ["N", "2i", 0.2376, 0.5956, 0.7417], ["S", "2i", 0.3329, 0.8717, 0.6815], ["S", "2i", 0.3442, 0.5702, 0.1867], ["I", "2i", 0.0571, 0.8362, 0.1212], ["I", "2i", 0.4877, 0.1461, 0.6906]], "relaxed_in": "r²SCAN+rVV10", "starting_structure": "a measured one from the Crystallography Open Database"}, "ground_state": {"method": "r²SCAN+rVV10", "program": "our DFT code", "energy_above_hull_meV_per_atom": 325, "magnetic_order": "none"}, "notes_on_the_results": {"notes": ["The remaining notes are on the crystal's structure and ground state.", "Its volume ends 5% smaller than in the measured structure from which it began. The calculation leaves out thermal and zero-point expansion."]}, "run_times": {"this_property": ["Our DFT code, r²SCAN+rVV10 single point with Bader charges (78 atoms, 60 k-points): 84 s on 16 vCPUs (Intel Xeon)."]}}